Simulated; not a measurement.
{"series": "A molecule parts over two of the surface's atoms (the etchant: HX; the proton's relay: none; the surface: bare amorphous InGaZnO₄; the earlier steps: 1 × HX on one O; the atoms to which its halves are drawn: Zn and OH)", "what_changes": "the halogen X", "about": "These values are gathered from the members' own records, and the series may have further members that aren't given here. A pair of members is compared in the methods that have both. The methods disagree on it if two put it in opposite orders, each by more than any stated margin, and it's otherwise too close to tell if one is within that margin. Signs are counted likewise. A percentage is null where the mean size is within the margin. Agreement between methods doesn't show that they're right.", "quantities": [{"quantity": "the reaction energy, in eV", "methods_and_checks": ["Plane-wave PAW DFT on slabs in the DFT code, with no zero-point terms. A learned potential proposed the structures, r²SCAN+rVV10 converged them, and any other method is a single point on those. This sort of step hasn't been checked against measurements. Where 17 saddles from the same search were set against experiments, mostly for small molecules on silicon and metals, r²SCAN+rVV10's energy from the gas was off by 0.38 eV on average (70% of their mean size), and too low in 16. RPBE has no dispersion term, so can put a state that dispersion binds, as it does a large adsorbed molecule, far too high. The methods' agreement is therefore also counted without it."], "members": [{"member": "F", "note": "Its own record lists a doubt. It's at O74, which its earlier steps chose, so other members may be at other sites of the glass. It's to the lowest product found. The path's own is +0.41 eV in r²SCAN+rVV10, from a higher form of the surface. This value counts from a form of the surface 0.14 eV below the prepared one in r²SCAN+rVV10. ", "r²SCAN+rVV10": 0.4, "HSE06-D3(BJ)": 0.44, "rev-vdW-DF2": 0.33, "RPBE": 0.04, "ωB97M-V": 0.43}, {"member": "Cl", "note": "Its own record lists a doubt. It's at O74, which its earlier steps chose, so other members may be at other sites of the glass. This value counts from a form of the surface 0.16 eV below the prepared one in r²SCAN+rVV10. ", "r²SCAN+rVV10": 0.58, "HSE06-D3(BJ)": 0.46, "rev-vdW-DF2": 0.48, "RPBE": 0.4, "ωB97M-V": 0.59}, {"member": "Br", "note": "Its own record lists a doubt. It's at O74, which its earlier steps chose, so other members may be at other sites of the glass. This value counts from a form of the surface 0.16 eV below the prepared one in r²SCAN+rVV10. ", "r²SCAN+rVV10": 0.63, "HSE06-D3(BJ)": 0.44, "rev-vdW-DF2": 0.5, "RPBE": 0.43, "ωB97M-V": 0.63}], "agreement": {"margin": 0.03, "all methods but RPBE": {"on_each_member's_sign": {"agree": 3, "disagree": 0}, "on_each_pair's_order": {"agree": 0, "disagree": 0, "too_close_to_tell": 3}}, "all methods": {"on_each_member's_sign": {"agree": 3, "disagree": 0}, "on_each_pair's_order": {"agree": 0, "disagree": 0, "too_close_to_tell": 3}}, "HSE06-D3(BJ) against r²SCAN+rVV10": {"on_each_member's_sign": {"agree": 3, "disagree": 0}, "on_each_pair's_order": {"agree": 0, "disagree": 0, "too_close_to_tell": 3}, "mean_difference": -0.09, "mean_absolute_difference_as_percent_of_the_mean_size": 21.7, "mean_absolute_difference_in_changes_between_members_as_percent_of_their_mean_size": 100.0}, "rev-vdW-DF2 against r²SCAN+rVV10": {"on_each_member's_sign": {"agree": 3, "disagree": 0}, "on_each_pair's_order": {"agree": 2, "disagree": 0, "too_close_to_tell": 1}, "mean_difference": -0.1, "mean_absolute_difference_as_percent_of_the_mean_size": 18.6, "mean_absolute_difference_in_changes_between_members_as_percent_of_their_mean_size": 26.1}, "ωB97M-V against r²SCAN+rVV10": {"on_each_member's_sign": {"agree": 3, "disagree": 0}, "on_each_pair's_order": {"agree": 3, "disagree": 0}, "mean_difference": 0.0133, "mean_absolute_difference_as_percent_of_the_mean_size": 2.5, "mean_absolute_difference_in_changes_between_members_as_percent_of_their_mean_size": 13.0}, "RPBE against r²SCAN+rVV10": {"on_each_member's_sign": {"agree": 3, "disagree": 0}, "on_each_pair's_order": {"agree": 2, "disagree": 0, "too_close_to_tell": 1}, "mean_difference": -0.247, "mean_absolute_difference_as_percent_of_the_mean_size": 46.0, "mean_absolute_difference_in_changes_between_members_as_percent_of_their_mean_size": 78.3}}}]}